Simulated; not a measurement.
{"formula": "La3Al2TiO9", "space_group": "C2/m", "property": "Bader charges", "method": {"name": "r²SCAN+U (U = 1.4 eV on Ti), with Bader's analysis of the density", "program": "our DFT code", "known_error": "In our tests on over 100 crystals, our DFT code's and VASP's mean charges of an element differed by 0.01 e in the median, and by about 0.3 e at most, in perchlorates, where our DFT code's match a calculation with all the electrons."}, "notes": ["Sites are numbered by element in the order of the structure's list, and are given only where an element's atoms differ by 0.05 e or more.", "A Bader charge is not an oxidation state: in a salt it's usually smaller, and in an alloy it also counts how the atoms share the space.", "Our own script averages the atoms' charges, and gives any maximum of the density on a bond between two like atoms of a non-metal or metalloid to those atoms.", "The remaining notes are on the crystal's structure and ground state.", "r²SCAN+U can choose the wrong magnetic order, or give one to a crystal that really has none.", "A U can give moments to a compound with one d electron that really has none, as it does the metal SrVO₃, and VO₂, whose ions really pair.", "With a U, an order of the d orbitals can distort a crystal far more than it really does."], "structure": {"cell": {"a": 9.456, "b": 5.38, "c": 6.712, "beta": 90.16}, "sites": [["La", "2a", 0, 0, 0], ["La", "4i", 0.3346, 0, 0.6716], ["Al", "4i", 0.3332, 0, 0.1612], ["Ti", "2c", 0, 0, 0.5], ["O", "2b", 0, 0.5, 0], ["O", "4e", 0.25, 0.25, 0], ["O", "4i", 0.1744, 0, 0.3267], ["O", "8j", 0.0842, 0.2547, 0.6781]], "relaxed_in": "r²SCAN+U (U = 1.4 eV on Ti)", "starting_structure": "a calculated one from the Alexandria database"}, "values": {"mean_charges_e": {"La": 2.14, "Al": 2.59, "Ti": 2.05, "O": -1.52}, "charges_of_unlike_sites_e": {"O1": -1.58, "O2": -1.58, "O3": -1.49, "O4": -1.48}, "mean_basin_volumes_Å3": {"La": 17.2, "Al": 3.0, "Ti": 7.2, "O": 11.7}}, "ground_state": {"method": "r²SCAN+U", "program": "our DFT code", "energy_above_hull_meV_per_atom": 37, "magnetic_order": "antiferromagnetic"}, "notes_on_the_results": {"notes": ["The remaining notes are on the crystal's structure and ground state.", "The crystal's relaxation began in space group P-3m1 with 15 atoms in the primitive cell, and didn't keep that symmetry."]}, "run_times": {"this_property": ["Our DFT code, r²SCAN+U single point with Bader charges (30 atoms, 144 k-points, spin-polarised): 38 s on 16 vCPUs (AMD EPYC)."]}}